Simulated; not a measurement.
{"formula": "C8H8N4S", "space_group": "P-1", "property": "spin–orbit splittings at the band edges", "method": {"name": "r²SCAN with spin–orbit coupling", "program": "dft", "known_error": "In our tests on 11 semiconductors with no atom heavier than tellurium, r²SCAN's split-off energies were typically 5% under the measured ones (in Carrier and Wei, arXiv:cond-mat/0403409), while its gaps are usually too narrow, and its spin splittings have had only one test against measurement (Sakano et al., arXiv:1205.3005)."}, "notes": ["The bands, and so the gap, were made self-consistent with spin–orbit coupling, with no atom moved.", "The crystal has an inversion, which with time reversal keeps every level twofold, so no band's spins are split.", "Coordinates of k are in the reciprocal axes of the conventional cell.", "The remaining notes are on the crystal's structure and ground state.", "In a crystal of molecules, the gap in r²SCAN+rVV10 was typically 35 to 45% narrower than by G₀W₀ in our tests."], "structure": {"cell": {"a": 6.169, "b": 6.784, "c": 9.871, "alpha": 83.7, "beta": 84.53, "gamma": 76.97}, "sites": [["C", "2i", 0.0316, 0.2082, 0.0996], ["C", "2i", 0.0553, 0.6351, 0.2742], ["C", "2i", 0.0707, 0.2503, 0.952], ["C", "2i", 0.1022, 0.6747, 0.1345], ["C", "2i", 0.1336, 0.8228, 0.689], ["C", "2i", 0.1638, 0.3301, 0.6701], ["C", "2i", 0.2917, 0.2135, 0.8947], ["C", "2i", 0.3369, 0.2531, 0.7554], ["H", "2i", 0.1778, 0.0491, 0.3907], ["H", "2i", 0.1915, 0.5777, 0.3398], ["H", "2i", 0.2016, 0.3609, 0.5614], ["H", "2i", 0.272, 0.6492, 0.0905], ["H", "2i", 0.4278, 0.1555, 0.9597], ["H", "2i", 0.4448, 0.5577, 0.8359], ["H", "2i", 0.4803, 0.7912, 0.8278], ["H", "2i", 0.5083, 0.2226, 0.7127], ["N", "2i", 0.0895, 0.1208, 0.3092], ["N", "2i", 0.1704, 0.7646, 0.8246], ["N", "2i", 0.1927, 0.1368, 0.1817], ["N", "2i", 0.3814, 0.6956, 0.8722], ["S", "2i", 0.3327, 0.8203, 0.5619]], "relaxed_in": "r²SCAN+rVV10", "starting_structure": "a measured one from the Crystallography Open Database"}, "values": {"r²SCAN_gap_without_the_coupling_eV": 2.63, "r²SCAN_gap_with_the_coupling_eV": 2.63, "valence_top_at": "Γ", "conduction_bottom_at": "zone-boundary point k = (0, 0.5, 0.5)", "valence_spin_splitting_meV": 0, "valence_spin_splitting_coefficient_α_eV_Å": 0, "conduction_spin_splitting_meV": 0, "conduction_spin_splitting_coefficient_α_eV_Å": 0}, "ground_state": {"method": "r²SCAN+rVV10", "program": "dft", "energy_above_hull_meV_per_atom": 235, "magnetic_order": "none"}, "notes_on_the_results": {"notes": ["Without the coupling, neither edge is a threefold level that lies clear of the other bands, so no split-off energy is given.", "The remaining notes are on the crystal's structure and ground state.", "Its volume ends 6% smaller than in the measured structure from which it began. The calculation leaves out thermal and zero-point expansion."]}, "run_times": {"this_property": ["r²SCAN single point, 2 runs (42 atoms): 5 s (24 k-points) and 17 s (108 k-points) on 16 vCPUs (AMD EPYC).", "r²SCAN single point with band energies, 2 runs (42 atoms, 24 k-points): 10 s (bands at 29 k-points) and 18 s (bands at 114 k-points) on 16 vCPUs (AMD EPYC).", "r²SCAN+SOC single point with band energies (42 atoms, 24 k-points, with a search for the band edges over many further k-points): 18 s on 16 vCPUs (AMD EPYC).", "Together these used 18 vCPU-minutes."]}}